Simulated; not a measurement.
{"series": "Capture at the levels of Ca_Al–Y_Al in wurtzite AlN", "what_changes": "the charge", "about": "These values are gathered from the members' own records, and the series may have further members that aren't given here. A pair of members is compared in the methods that have both. The methods disagree on it if two put it in opposite orders, each by more than any stated margin, and it's otherwise too close to tell if one is within that margin. Signs are counted likewise. A percentage is null where the mean size is within the margin. Agreement between methods doesn't show that they're right.", "quantities": [{"quantity": "the level above the valence band, in eV", "methods_and_checks": ["DFT, in supercells of 120 to 224 sites, with the screened hybrid HSE06, r²SCAN with 1/ε∞ of exact exchange (DD-r²SCAN), the middle-range hybrid HISS and plain r²SCAN. Each has its own band edges and its own curves, along the line between the two charges' minima. A small v is a vacancy. HSE06's levels passed their lab check, missing 55 measured ones, mostly in Si, Ge and GaN, by 0.13 eV on average (10% of the gap), while HISS's and r²SCAN's failed it. HSE06's differences within a host missed by 0.14 eV, nearly their own mean size, its only three in oxides were about 0.4 eV too shallow, and no gate oxide or silicon nitride was checked."], "members": [{"member": "(+1/0)", "note": "Its own record has further notes.", "HSE06": 0.54, "DD-r²SCAN": 1.08, "HISS": 0.99, "r²SCAN": 0.1}, {"member": "(0/-1)", "note": "Its own record has further notes.", "HSE06": 1.07, "DD-r²SCAN": 1.61, "HISS": 1.51, "r²SCAN": 0.66}], "agreement": {"margin": 0.03, "all methods": {"on_each_member's_sign": {"agree": 2, "disagree": 0}, "on_each_pair's_order": {"disagree": 0}}, "DD-r²SCAN against HSE06": {"on_each_member's_sign": {"agree": 2, "disagree": 0}, "on_each_pair's_order": {"disagree": 0}, "mean_difference": 0.54, "mean_absolute_difference_as_percent_of_the_mean_size": 67.1, "mean_absolute_difference_in_changes_between_members_as_percent_of_their_mean_size": 0.0}, "HISS against HSE06": {"on_each_member's_sign": {"agree": 2, "disagree": 0}, "on_each_pair's_order": {"disagree": 0}, "mean_difference": 0.445, "mean_absolute_difference_as_percent_of_the_mean_size": 55.3, "mean_absolute_difference_in_changes_between_members_as_percent_of_their_mean_size": 1.9}, "r²SCAN against HSE06": {"on_each_member's_sign": {"agree": 2, "disagree": 0}, "on_each_pair's_order": {"disagree": 0}, "mean_difference": -0.425, "mean_absolute_difference_as_percent_of_the_mean_size": 52.8, "mean_absolute_difference_in_changes_between_members_as_percent_of_their_mean_size": 5.7}}}, {"quantity": "the mean of the two charges' relaxation energies, in eV", "methods_and_checks": ["DFT, in supercells of 120 to 224 sites, with the screened hybrid HSE06, r²SCAN with 1/ε∞ of exact exchange (DD-r²SCAN), the middle-range hybrid HISS and plain r²SCAN. Each has its own band edges and its own curves, along the line between the two charges' minima. A small v is a vacancy. These missed their lab check: 20 in HSE06, mostly in GaN, were too large by 0.17 eV on average (53% of their mean), as an offset and not a factor, though changes within a host were good to 28%."], "members": [{"member": "(+1/0)", "note": "Its own record has further notes.", "HSE06": 0.67, "DD-r²SCAN": 0.83, "HISS": 0.9, "r²SCAN": 0.4}, {"member": "(0/-1)", "note": "Its own record has further notes.", "HSE06": 0.74, "DD-r²SCAN": 0.85, "HISS": 0.91, "r²SCAN": 0.52}], "agreement": {"margin": 0.03, "all methods": {"on_each_member's_sign": {"agree": 2, "disagree": 0}, "on_each_pair's_order": {"agree": 0, "disagree": 0}}, "DD-r²SCAN against HSE06": {"on_each_member's_sign": {"agree": 2, "disagree": 0}, "on_each_pair's_order": {"agree": 0, "disagree": 0}, "mean_difference": 0.135, "mean_absolute_difference_as_percent_of_the_mean_size": 19.1, "mean_absolute_difference_in_changes_between_members_as_percent_of_their_mean_size": 71.4}, "HISS against HSE06": {"on_each_member's_sign": {"agree": 2, "disagree": 0}, "on_each_pair's_order": {"agree": 0, "disagree": 0}, "mean_difference": 0.2, "mean_absolute_difference_as_percent_of_the_mean_size": 28.4, "mean_absolute_difference_in_changes_between_members_as_percent_of_their_mean_size": 85.7}, "r²SCAN against HSE06": {"on_each_member's_sign": {"agree": 2, "disagree": 0}, "on_each_pair's_order": {"disagree": 0}, "mean_difference": -0.245, "mean_absolute_difference_as_percent_of_the_mean_size": 34.8, "mean_absolute_difference_in_changes_between_members_as_percent_of_their_mean_size": 71.4}}}, {"quantity": "the classical barrier to capturing a hole, in eV, where the level is in the gap and the curves give one under 2.5", "methods_and_checks": ["DFT, in supercells of 120 to 224 sites, with the screened hybrid HSE06, r²SCAN with 1/ε∞ of exact exchange (DD-r²SCAN), the middle-range hybrid HISS and plain r²SCAN. Each has its own band edges and its own curves, along the line between the two charges' minima. A small v is a vacancy. These missed their lab check: half of 16 in HSE06 were 0.12 to 2.3 eV where the measured activation energy is under 0.09, so a high one doesn't show that the real capture is slow."], "members": [{"member": "(+1/0)", "note": "Its own record has further notes. HSE06's, DD-r²SCAN's and HISS's rest on an extended curve.", "HSE06": 0.01, "DD-r²SCAN": 0.03, "HISS": 0.0, "r²SCAN": 0.06}, {"member": "(0/-1)", "note": "Its own record has further notes. HSE06's, DD-r²SCAN's, HISS's and r²SCAN's rest on an extended curve.", "HSE06": 0.06, "r²SCAN": 0.04}]}]}